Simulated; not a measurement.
{"formula": "Hf3Zr", "space_group": "Imm2", "property": "plasma frequency and Fermi velocity", "method": {"name": "r²SCAN", "program": "The DFT code and BoltzTraP2 26.3.1", "known_error": "In our tests on 28 metals, its plasma frequencies missed the measured ones by 13% in the median and were mostly too high, most of all in the magnets Fe and FeSn, at 1.7 and 2.6 times the measured."}, "notes": ["BoltzTraP2 interpolated the bands from 372 irreducible k-points. The sums over the Fermi surface are at 300 K, without spin–orbit coupling. The plasma frequency is Drude's, unscreened. All electrons are taken to have one mean free path λ, which isn't calculated. Correlations that make electrons heavier are left out."], "values": {"plasma_frequency_eV": 4.07, "rms_fermi_velocity_1e5_m_per_s": 4.76, "resistivity_times_mean_free_path_1e-16_ohm_m2": 14.7, "lowest_plasma_frequency_eV": 4.06, "highest_plasma_frequency_eV": 4.08, "resistivity_times_mean_free_path_along_best_axis_1e-16_ohm_m2": 13.5, "resistivity_times_mean_free_path_along_worst_axis_1e-16_ohm_m2": 15.5}, "structure": {"cell": {"a": 3.209, "b": 10.147, "c": 5.563}, "sites": [["Hf", "2a", 0, 0, 0], ["Hf", "4d", 0, 0.2512, 0.3319], ["Zr", "2b", 0, 0.5, 0.9979]], "relaxed_in": "r²SCAN", "starting_structure": "a calculated one from the Alexandria database"}, "ground_state": {"method": "r²SCAN", "program": "dft", "energy_above_hull_meV_per_atom": 18, "magnetic_order": "none"}, "notes_on_the_results": {"notes": ["The plasma frequency is 4.08 eV along b, 4.07 along c and 4.06 along a, with a root mean square of 4.07. On their own k-mesh, these sums have 0.63 states per eV and atom at the Fermi level.", "The resistivity times λ is 13.5 × 10⁻¹⁶ Ω m² along b, 15.4 along a and 15.5 along c, with a harmonic mean of 14.7."]}, "run_times": {"this_property": ["r²SCAN single point with band energies, 3 runs (4 atoms, 480 k-points): from 21 s (bands at 159 k-points) to 37 s (bands at 320 k-points) on 4 vCPUs (AMD EPYC), summing to 93 s.", "BoltzTraP2, band interpolation and Boltzmann transport, 2 runs (4 atoms, 6 bands): 6 s (159 irreducible k-points) and 7 s (372 irreducible k-points) on 4 vCPUs (AMD EPYC).", "Together these used 7.1 vCPU-minutes."]}}